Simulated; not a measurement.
{"formula": "Ca3Mg3Zn", "space_group": "P2_1/m", "property": "plasma frequency and Fermi velocity", "method": {"name": "r²SCAN", "program": "The DFT code and BoltzTraP2 26.3.1", "known_error": "In our tests on 28 metals, its plasma frequencies missed the measured ones by 13% in the median and were mostly too high, most of all in the magnets Fe and FeSn, at 1.7 and 2.6 times the measured."}, "notes": ["BoltzTraP2 interpolated the bands from 1045 irreducible k-points. The sums over the Fermi surface are at 300 K, without spin–orbit coupling. The plasma frequency is Drude's, unscreened. All electrons are taken to have one mean free path λ, which isn't calculated. Correlations that make electrons heavier are left out."], "structure": {"cell": {"a": 8.359, "b": 4.974, "c": 10.396, "beta": 110.96}, "sites": [["Ca", "2e", 0.0335, 0.25, 0.1782], ["Ca", "2e", 0.1742, 0.25, 0.6002], ["Ca", "2e", 0.4664, 0.25, 0.3814], ["Mg", "2e", 0.2433, 0.25, 0.9485], ["Mg", "2e", 0.6065, 0.25, 0.1297], ["Mg", "2e", 0.6499, 0.25, 0.8491], ["Zn", "2e", 0.8019, 0.25, 0.6311]], "relaxed_in": "r²SCAN", "starting_structure": "a calculated one from the Alexandria database"}, "values": {"plasma_frequency_eV": 3.27, "rms_fermi_velocity_1e5_m_per_s": 4.66, "resistivity_times_mean_free_path_1e-16_ohm_m2": 22.9, "lowest_plasma_frequency_eV": 2.48, "highest_plasma_frequency_eV": 4.31, "resistivity_times_mean_free_path_along_best_axis_1e-16_ohm_m2": 14.0, "resistivity_times_mean_free_path_along_worst_axis_1e-16_ohm_m2": 34.7}, "ground_state": {"method": "r²SCAN", "program": "dft", "energy_above_hull_meV_per_atom": 97, "magnetic_order": "none"}, "notes_on_the_results": {"notes": ["The plasma frequency is 4.31 eV along b, 2.70 at 3° from [101] and 2.48 at 16° from [10−1], with a root mean square of 3.27. On their own k-mesh, these sums have 0.54 states per eV and atom at the Fermi level.", "The resistivity times λ is 14.0 × 10⁻¹⁶ Ω m² along b, 32.9 at 3° from [101] and 34.7 at 10° from [10−1], with a harmonic mean of 22.9."]}, "run_times": {"this_property": ["r²SCAN single point with band energies, 7 runs (14 atoms, 120 k-points): from 13 s (bands at 59 k-points) to 45 s (bands at 1,045 k-points) on 16 vCPUs (AMD EPYC), summing to 3.6 min.", "BoltzTraP2, band interpolation and Boltzmann transport, 4 runs (14 atoms, 11 bands): from 3 s (156 irreducible k-points) to 6 s (1,045 irreducible k-points) on 4 vCPUs (AMD EPYC), summing to 17 s.", "Together these used 59 vCPU-minutes."]}}